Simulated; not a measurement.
{"formula": "Y6Rh2Bi", "space_group": "Immm", "property": "plasma frequency and Fermi velocity", "method": {"name": "r²SCAN", "program": "The DFT code and BoltzTraP2 26.3.1", "known_error": "In our tests on 28 metals, its plasma frequencies missed the measured ones by 13% in the median and were mostly too high, most of all in the magnets Fe and FeSn, at 1.7 and 2.6 times the measured."}, "notes": ["BoltzTraP2 interpolated the bands from 1331 irreducible k-points. The sums over the Fermi surface are at 300 K, without spin–orbit coupling. The plasma frequency is Drude's, unscreened. All electrons are taken to have one mean free path λ, which isn't calculated. Correlations that make electrons heavier are left out.", "These are the figures of the magnetic order that is given, and can change much with that order."], "caution": "The crystal's structure or ground state is in some doubt; see the notes after the results.", "values": {"plasma_frequency_eV": 1.53, "rms_fermi_velocity_1e5_m_per_s": 1.83, "resistivity_times_mean_free_path_1e-16_ohm_m2": 44.4, "lowest_plasma_frequency_eV": 1.5, "highest_plasma_frequency_eV": 1.59, "resistivity_times_mean_free_path_along_best_axis_1e-16_ohm_m2": 40.0, "resistivity_times_mean_free_path_along_worst_axis_1e-16_ohm_m2": 51.7, "spin_polarisation_of_current_percent": -15}, "structure": {"cell": {"a": 9.46, "b": 9.827, "c": 10.438}, "sites": [["Y", "8l", 0, 0.2923, 0.231], ["Y", "8m", 0.188, 0, 0.1693], ["Y", "8n", 0.2952, 0.3203, 0], ["Rh", "4g", 0, 0.1622, 0], ["Rh", "4i", 0, 0, 0.3655], ["Bi", "2b", 0, 0.5, 0.5], ["Bi", "2d", 0.5, 0, 0.5]], "relaxed_in": "r²SCAN", "starting_structure": "a calculated one from the Alexandria database"}, "ground_state": {"method": "r²SCAN", "program": "dft", "energy_above_hull_meV_per_atom": 66, "magnetic_order": "ferromagnetic", "kind_of_order_is_decided_in_this_method": false}, "notes_on_the_results": {"notes": ["The plasma frequency is 1.59 eV along b, 1.51 along c and 1.50 along a, with a root mean square of 1.53.", "The resistivity times λ is 40.0 × 10⁻¹⁶ Ω m² along b, 43.2 along a and 51.7 along c, with a harmonic mean of 44.4.", "The mean plasma frequency is 1.00 eV for the majority spin and 1.16 eV for the minority spin, which add in squares. In these sums the two spins have 0.31 and 0.41 states per eV and atom, with root-mean-square velocities of 1.81 and 1.84 × 10⁵ m/s. With one relaxation time, the current's spin polarisation is 15%, in favour of the minority spin.", "The remaining notes are on the crystal's structure and ground state.", "DFT often gives a metal weak moments that the real one lacks, so this one's may not be real."]}, "run_times": {"this_property": ["r²SCAN single point with band energies, 12 runs (18 atoms, 192 k-points, spin-polarised): from 67 s (bands at 89 k-points) to 7.2 min (bands at 443 k-points) on 16 vCPUs, summing to 41 min.", "BoltzTraP2, band interpolation and Boltzmann transport, 5 runs (18 atoms): from 4 s (19 bands, 38 irreducible k-points) to 16 s (19 bands, 1,331 irreducible k-points) on 4 vCPUs (AMD EPYC), summing to 36 s.", "Together these used 11 vCPU-hours."]}}